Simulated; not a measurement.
{"formula": "RbCeRhS3", "space_group": "P2_1/m", "property": "Bader charges", "method": {"name": "r²SCAN+rVV10, with Bader's analysis of the density", "program": "our DFT code", "known_error": "In our tests on over 100 crystals, our DFT code's and VASP's mean charges of an element differed by 0.01 e in the median, and by about 0.3 e at most, in perchlorates, where our DFT code's match a calculation with all the electrons."}, "notes": ["Sites are numbered by element in the order of the structure's list, and are given only where an element's atoms differ by 0.05 e or more.", "A Bader charge is not an oxidation state: in a salt it's usually smaller, and in an alloy it also counts how the atoms share the space.", "Our own script averages the atoms' charges, and gives any maximum of the density on a bond between two like atoms of a non-metal or metalloid to those atoms.", "Electrons between the atoms, as in an electride, count as an atom's unless the density has a maximum there.", "The remaining notes are on the crystal's structure and ground state.", "r²SCAN leaves the 4f electron of trivalent Ce at the Fermi level, which can make an insulator a metal. A partly filled 4f shell has several states in r²SCAN, and a calculation can end in one that is up to 0.1 eV per atom above the lowest."], "caution": "The crystal's structure or ground state is in some doubt; see the notes after the results.", "values": {"mean_charges_e": {"Rb": 0.82, "Ce": 1.89, "Rh": 0.21, "S": -0.97}, "charges_of_unlike_sites_e": {"S1": -1.03, "S2": -1.2, "S3": -0.68}, "mean_basin_volumes_Å3": {"Rb": 27.0, "Ce": 18.8, "Rh": 18.0, "S": 29.7}}, "structure": {"cell": {"a": 8.954, "b": 4.024, "c": 9.261, "beta": 107.49}, "sites": [["Rb", "2e", 0.1967, 0.25, 0.235], ["Ce", "2e", 0.6772, 0.25, 0.1607], ["Rh", "2e", 0.0842, 0.25, 0.5866], ["S", "2e", 0.1237, 0.25, 0.8556], ["S", "2e", 0.5418, 0.25, 0.8457], ["S", "2e", 0.8121, 0.25, 0.4688]], "relaxed_in": "r²SCAN+rVV10", "starting_structure": "a calculated one from the Alexandria database"}, "ground_state": {"method": "r²SCAN+rVV10", "program": "our DFT code", "energy_above_hull_meV_per_atom": 145, "magnetic_order": "antiferromagnetic"}, "notes_on_the_results": {"notes": ["The basins leave out 4% of the cell, where the density is under 0.001 electrons per bohr³.", "The remaining notes are on the crystal's structure and ground state.", "DFT often gives a metal weak moments that the real one lacks, so this one's may not be real."]}, "run_times": {"this_property": ["Our DFT code, r²SCAN+rVV10 single point with Bader charges (24 atoms, 144 k-points, spin-polarised): 14 min on 16 vCPUs (Intel Xeon)."]}}